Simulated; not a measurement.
{"formula": "Na8PbSi6O18", "space_group": "R-3m", "property": "relaxed structure and formation energy", "method": {"name": "r²SCAN", "program": "dft", "known_error": "On oxides and halides in our tests, it missed measured formation enthalpies by 0.07 eV per atom and volumes by 1% on average. Its competing phases and elements may have used any of our builds. Put on one zero, their energies agreed within 0.13 meV per atom in nine of ten, but about one magnetic run in fifty ended in another state."}, "notes": ["A learned potential took the relaxation's first steps, and DFT finished it. No distortion of lower symmetry was looked for, except any that an order of spins or orbitals brings, so the crystal may be unstable against one.", "The values with spin–orbit coupling rest on a further run, with no atom moved. All the others leave it out.", "The hull is built from a list of measured and predicted phases of these elements, in the same method. Most of those were relaxed by a learned potential and then loosely by DFT, which in a few left the potential's cell as it was.", "Without spin–orbit coupling, which lowers free atoms of Tl, Pb, Bi and Po, the cohesive energy is too high.", "A label such as Na1 counts that element's sites, in the structure's order.", "The formation energy is relative to bcc Na, fcc Pb, diamond Si and O₂ molecules.", "Our list of phases has no other structure of this formula, so none was compared.", "The gap in r²SCAN is typically 20 to 30% too narrow, by our tests."], "values": {"formation_energy_eV_per_atom": -2.513, "energy_above_hull_meV_per_atom": 0, "cohesive_energy_eV_per_atom": 5.26, "band_gap_eV": 3.25, "gap_is_direct": false, "least_direct_gap_eV": 3.33, "density_g_per_cm3": 3.46, "volume_Å3_per_atom": 12.32, "magnetic_order": "none", "formation_energy_with_spin_orbit_eV_per_atom": -2.505, "band_gap_with_spin_orbit_eV": 3.27, "least_direct_gap_with_spin_orbit_eV": 3.34, "dimensions_of_bonding": 3, "is_polar": false, "nearest_neighbours_Å": {"Si–O": 1.58, "Pb–O": 2.15, "Na–O": 2.28}, "neighbours": {"Na1": "6 O (3 at 2.28 and 3 at 2.48 Å) [NaO₆ octahedron, angles 69 to 101°]", "Na2": "8 O (2 at 2.30, 2 at 2.52 and 4 at 2.70 Å) [NaO₈ hexagonal bipyramid]", "Na3": "8 O (4 at 2.63 and 4 at 2.67 Å)", "Pb": "6 O at 2.15 Å [PbO₆ octahedron, angles 82 to 98°]", "Si": "4 O (1 at 1.58, 1 at 1.62 and 2 at 1.65 Å) [SiO₄ tetrahedron, angles 103 to 118°]", "O1": "2 Si at 1.65 Å (160° apart) and 3 Na (1 at 2.52 and 2 at 2.67 Å)", "O2": "1 Si at 1.62 Å, 1 Pb at 2.15 Å (Si–O–Pb 136°) and 3 Na (1 at 2.48 and 2 at 2.70 Å)", "O3": "1 Si at 1.58 Å and 4 Na (1 at 2.28, 1 at 2.30 and 2 at 2.63 Å)"}, "shortest_distances_of_other_pairs_Å": {"Na–Si": 3.13, "Na–Na": 3.16, "Si–Si": 3.25, "Na–Pb": 3.28, "Pb–Si": 3.5}, "lowest_mixture_of_other_formulas": [{"formula": "Na2Si2O5", "space_group": "P2_1/c", "share_of_atoms": 0.545, "formation_energy_eV_per_atom": -2.728, "structure_is_from": "the Materials Project"}, {"formula": "Na2SiO3", "space_group": "Cmc2_1", "share_of_atoms": 0.364, "formation_energy_eV_per_atom": -2.555, "structure_is_from": "the Materials Project"}, {"formula": "PbO2", "space_group": "P4_2/mnm", "share_of_atoms": 0.091, "formation_energy_eV_per_atom": -0.964, "structure_is_from": "the Materials Project"}], "energy_above_that_mixture_meV_per_atom": -8}, "structure": {"cell": {"a": 10.294, "c": 13.294}, "sites": [["Na", "6c", 0, 0, 0.2464], ["Na", "9d", 0.5, 0, 0.5], ["Na", "9e", 0.5, 0, 0], ["Pb", "3a", 0, 0, 0], ["Si", "18h", 0.1514, 0.8486, 0.5679], ["O", "18g", 0.2547, 0, 0.5], ["O", "18h", 0.0911, 0.9089, 0.1058], ["O", "18h", 0.1141, 0.8859, 0.6755]], "relaxed_in": "r²SCAN", "before_relaxation": {"source": "a guess, made by putting other elements into another crystal's structure, and relaxing or resizing it with learned potentials", "space_group": "R-3m", "cell": {"a": 10.303, "c": 13.292}, "sites": [["Na", "6c", 0, 0, 0.2471], ["Na", "9d", 0.5, 0, 0.5], ["Na", "9e", 0.5, 0, 0], ["Pb", "3a", 0, 0, 0], ["Si", "18h", 0.1517, 0.8483, 0.5679], ["O", "18g", 0.2549, 0, 0.5], ["O", "18h", 0.0909, 0.9091, 0.1061], ["O", "18h", 0.1143, 0.8857, 0.6754]]}}, "notes_on_the_results": {"notes": ["Through its 6 O, Na1 shares faces with 3 Na and 1 Pb, edges with 3 Na, and corners with 6 Si. Through its 8 O, Na2 shares faces with 2 Na, edges with 4 Na, 2 Pb and 4 Si, and corners with 4 Na and 2 Si. Through its 8 O, Na3 shares edges with 6 Na and 6 Si, and corners with 8 Na. Through its 6 O, Pb shares faces with 2 Na, edges with 6 Na, and corners with 6 Si. Through its 4 O, Si shares edges with 5 Na, and corners with 3 Na, 1 Pb and 2 Si (Si–O–Si 160°).", "The relaxed crystal is itself among the listed phases, one built by analogy with a form of Na₈SnSi₆O₁₈.", "No moments survive from a start with parallel spins.", "The band gap is indirect, from the zone-boundary point k = (0, 0, 1.5) to Γ. The least direct gap lies at Γ. Here k is in the reciprocal axes of the conventional cell."]}, "run_times": {"relaxation_and_ground_state": ["The learned potential PET-MAD, first guess at the structure, which DFT may not use (33 atoms): 12 s on 4 vCPUs (AMD EPYC).", "r²SCAN single point, 2 runs (33 atoms, 3×3×3 k-mesh): 15 s and 26 s (spin-polarised) on 4 vCPUs (Intel Xeon).", "r²SCAN single point (33 atoms, 108 k-points): 11 s on 16 vCPUs (Intel Xeon).", "r²SCAN relaxation (33 atoms, 3×3×3 k-mesh, 5 steps): 8 s on 16 vCPUs (Intel Xeon).", "r²SCAN single point with band energies, 2 runs (33 atoms, 3×3×3 k-mesh): 7 s (bands at 12 k-points) and 12 s (bands at 24 k-points) on 16 vCPUs (Intel Xeon).", "r²SCAN+SOC single point with band energies (33 atoms, 3×3×3 k-mesh, bands at 10 k-points): 10 s on 16 vCPUs (AMD EPYC).", "Together these used 16 vCPU-minutes."]}}